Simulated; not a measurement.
{"formula": "CsK(BF4)2", "space_group": "R-3m", "property": "relaxed structure and formation energy", "method": {"name": "r²SCAN", "program": "dft", "known_error": "On oxides and halides in our tests, it missed measured formation enthalpies by 0.07 eV per atom and volumes by 1% on average. Its competing phases and elements may have used any of our builds. Put on one zero, their energies agreed within 0.13 meV per atom in nine of ten, but about one magnetic run in fifty ended in another state."}, "notes": ["A learned potential took the relaxation's first steps, and DFT finished it. No distortion of lower symmetry was looked for, except any that an order of spins or orbitals brings, so the crystal may be unstable against one.", "The hull is built from a list of measured and predicted phases of these elements, in the same method. Most of those were relaxed by a learned potential and then loosely by DFT, which in a few left the potential's cell as it was.", "A label such as F1 counts that element's sites, in the structure's order.", "The formation energy is relative to bcc Cs, bcc K, α-rhombohedral B and F₂ molecules.", "Our list of phases has no other structure of this formula, so none was compared.", "The gap of a halide in r²SCAN is typically 25 to 35% too narrow, by our tests."], "values": {"formation_energy_eV_per_atom": -3.257, "energy_above_hull_meV_per_atom": 1, "cohesive_energy_eV_per_atom": 5.0, "band_gap_eV": 9.02, "gap_is_direct": true, "least_direct_gap_eV": 9.02, "density_g_per_cm3": 3.08, "volume_Å3_per_atom": 15.54, "magnetic_order": "none", "dimensions_of_bonding": 3, "is_polar": false, "nearest_neighbours_Å": {"B–F": 1.4, "K–F": 2.66, "Cs–F": 3.23}, "neighbours": {"Cs": "14 F (12 at 3.23 and 2 at 3.45 Å)", "K": "12 F (6 at 2.66 and 6 at 3.22 Å)", "B": "4 F at 1.40 Å", "F1": "1 B at 1.40 Å, 3 K at 3.22 Å and 1 Cs at 3.45 Å", "F2": "1 B at 1.40 Å, 1 K at 2.66 Å and 2 Cs at 3.23 Å"}, "shortest_distances_of_other_pairs_Å": {"K–B": 3.51, "Cs–B": 3.83}, "lowest_mixture_of_other_formulas": [{"formula": "CsBF4", "space_group": "Pnma", "share_of_atoms": 0.5, "formation_energy_eV_per_atom": -3.261, "structure_is_from": "the Materials Project"}, {"formula": "KBF4", "space_group": "Pnma", "share_of_atoms": 0.5, "formation_energy_eV_per_atom": -3.254, "structure_is_from": "the Materials Project"}], "energy_above_that_mixture_meV_per_atom": 1}, "structure": {"cell": {"a": 5.577, "c": 20.766}, "sites": [["Cs", "3a", 0, 0, 0], ["K", "3b", 0, 0, 0.5], ["B", "6c", 0, 0, 0.2335], ["F", "6c", 0, 0, 0.1661], ["F", "18h", 0.1367, 0.8633, 0.2565]], "relaxed_in": "r²SCAN", "before_relaxation": {"source": "a calculated one, made by putting other elements into a structure from the Materials Project or the Crystallography Open Database and relaxing it with the learned potential PET-OMat", "space_group": "R-3m", "cell": {"a": 5.752, "c": 21.127}, "sites": [["Cs", "3a", 0, 0, 0], ["K", "3b", 0, 0, 0.5], ["B", "6c", 0, 0, 0.2326], ["F", "6c", 0, 0, 0.1658], ["F", "18h", 0.1343, 0.8657, 0.2556]]}}, "notes_on_the_results": {"notes": ["No moments survive from a start with parallel spins.", "The band gap is direct, at Γ."]}, "run_times": {"relaxation_and_ground_state": ["The learned potential PET-MAD, first guess at the structure, which DFT may not use (12 atoms): 14 s on 4 vCPUs (AMD EPYC).", "r²SCAN single point, 2 runs (12 atoms): 14 s (4×4×4 k-mesh, spin-polarised) and 14 s (245 k-points) on 4 vCPUs (Intel Xeon).", "r²SCAN relaxation (12 atoms, 4×4×4 k-mesh, 7 steps): 14 s on 4 vCPUs (Intel Xeon).", "r²SCAN single point with band energies, 2 runs (12 atoms, 4×4×4 k-mesh): 9 s (bands at 14 k-points) and 17 s (bands at 50 k-points) on 4 vCPUs (Intel Xeon).", "Together these used 5.5 vCPU-minutes."]}}